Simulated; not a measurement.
{"formula": "Ba3Dy2P4S16", "space_group": "Pbcn", "property": "an insulator's band gap by Slater's half-occupation idea, a semilocal stand-in for GW", "method": {"name": "the DFT-1/2 method, starting from the crystal as relaxed in r²SCAN", "program": "VASP 6.6.1; Quantum ESPRESSO 7.5 for the free atoms' tabulated potentials", "run_in": "PBEsol-1/2", "in_general": "Ferreira, Marques and Teles's method (2008) adds to PBEsol the change in an atom's potential on losing half an electron, cut off to give the widest gap. It is self-consistent, without spin–orbit coupling. Against Tran and Blaha's measured gaps (2017), ours average 0.3 eV too wide for 32 semiconductors (at worst 1.0), and too narrow for five wide-gap oxides (0.5), seven wide-gap halides (1.0), and copper(I) oxide and halides (0.9). Quantum ESPRESSO's atomic code gives that change in the potential, and VASP the levels. Our own scripts trim the change, add it to the PAW data, choose the shells and radii, and find the band edges.", "caveats": ["Its base functional and its rule for d shells were kept here partly because the alternatives overshot measured gaps further, and this crystal may have been among those compared.", "Our PAW files hold the 4f electrons of Dy in the core, as those of a trivalent ion, so its 4f moments and levels are left out unless a method treats that shell by name."]}, "structure": {"cell": {"a": 19.276, "b": 10.348, "c": 12.7}, "sites": [["Ba", "4c", 0, 0.117, 0.25], ["Ba", "8d", 0.2271, 0.2106, 0.6083], ["Dy", "8d", 0.0733, 0.372, 0.8875], ["P", "8d", 0.1025, 0.4954, 0.1399], ["P", "8d", 0.131, 0.0632, 0.9515], ["S", "8d", 0.0166, 0.388, 0.0992], ["S", "8d", 0.0322, 0.1201, 0.9149], ["S", "8d", 0.0685, 0.3206, 0.6696], ["S", "8d", 0.1469, 0.07, 0.1121], ["S", "8d", 0.15, 0.1145, 0.3941], ["S", "8d", 0.1517, 0.4341, 0.2694], ["S", "8d", 0.1673, 0.4949, 0.5144], ["S", "8d", 0.1915, 0.2087, 0.8861]], "relaxed_in": "r²SCAN", "starting_structure": "a measured one from the Crystallography Open Database"}, "values": {"band_gap_in_PBEsol-1/2_in_eV": 2.98, "excess_of_the_least_direct_gap_over_the_band_gap_in_PBEsol-1/2_in_eV": 0}, "notes_on_the_results": {"notes": ["Band gap in PBEsol-1/2, by VASP, on the structure that r²SCAN gave: 2.98 eV, direct, at a point near k = (0, 0, 0.17). Here k is in the reciprocal axes of the conventional cell.", "In plain PBEsol, the valence top's projection on the atoms' orbitals is 96% S p. Half an electron was taken from S 3p.", "The radius was scanned on a coarser k-mesh, where plain PBEsol gives a gap of 2.32 eV. With S 3p's potential cut off at 1.57, 1.83 and 2.14 Å, the gap is 2.94, 2.97 and 2.77 eV, so 1.73 Å was taken, at the peak of a curve through those.", "With the correction, the projection is 98% S p at the valence top, and 37% S p, 31% P s, 14% Dy d and 10% S d at the conduction bottom.", "Band gap in r²SCAN itself, by our DFT code in the ground state: 2.74 eV, indirect, from Γ to a point near k = (0.03, 0.27, 0.27)."]}, "run_times": {"this_calculation": ["VASP, PBEsol-1/2 ground state and band-edge search, with the coarser runs that choose the correction (100 atoms, 4 k-points): 5.8 h on 60 vCPUs (AMD EPYC)."]}}